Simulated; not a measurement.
{"formula": "CuTi8N4", "space_group": "C2/m", "property": "optical response and colour of a metal", "method": {"name": "r²SCAN", "program": "dft", "known_error": "In our tests on 21 metals, its reflectance near 633 nm missed the measured one by 4 percentage points in the median, but by 19 to 28 in copper, TiN and AuAl₂, and in an earlier test by 38 in VN."}, "notes": ["The spectrum is that of independent particles, without local fields or spin–orbit coupling. The free electrons' damping isn't calculated, but taken as 0.1 eV. The transitions between bands are smeared by 0.1 eV, and their lifetimes, which would smooth peaks and dips, are left out.", "A reflectance is a flat surface's at normal incidence, and the colour is that of its mirror reflection in daylight. They and ε are means over polarisations. The film is free-standing and has that mean ε, and the sunlight is AM1.5G. The sphere is far smaller than the wavelength, and a value for a range is a mean over photon energy.", "The lowest plasmon is taken as the first energy at which ε₁ rises through zero with an ε₂ under 2, or under 5 if that zero is sharp. The strongest peak of energy loss can lie far higher. Over 8 eV ε₁ often grazes zero, so the plasmon can be many eV wide, and another zero could have counted. Its energy hasn't been tested against measurement.", "The remaining notes are on the crystal's structure and ground state.", "The crystal's structure is within 0.1 Å of space group I4/m."], "structure": {"cell": {"a": 14.577, "b": 3.017, "c": 10.293, "beta": 134.79}, "sites": [["Cu", "2a", 0, 0, 0], ["Ti", "4i", 0.0422, 0, 0.7021], ["Ti", "4i", 0.3168, 0, 0.9605], ["Ti", "4i", 0.3549, 0, 0.673], ["Ti", "4i", 0.3428, 0, 0.385], ["N", "4i", 0.1536, 0, 0.4717], ["N", "4i", 0.3188, 0, 0.1646]], "relaxed_in": "r²SCAN", "starting_structure": "a calculated one from the Alexandria database"}, "values": {"unscreened_plasma_energy_of_free_electrons_eV": 2.39, "least_unscreened_plasma_energy_over_polarisations_eV": 1.64, "polarisation_of_plasmon_and_onset": "in the direction in which the crystal conducts best", "lowest_plasmon_eV": 14.53, "interband_onset_eV": null, "reflectance_percent": {"450 nm": 46, "550 nm": 50, "633 nm": 50, "650 nm": 51}, "permittivity_at_633_nm": {"ε1": 1.5, "ε2": 17}, "interband_ε2": {"0.5 eV": 58, "0.75 eV": 41, "1 eV": 36, "1.25 eV": 28, "1.5 eV": 25, "2 eV": 17, "3 eV": 13, "5 eV": 9.2}, "colour_CIELAB": {"L*": 76, "a*": -1, "b*": 4, "C*": 4}, "sunlight_absorbed_by_an_opaque_piece_percent": 46, "daylight_through_a_10_nm_film_percent": 26, "width_of_hyperbolic_range_eV": 0.0, "absorption_of_a_small_sphere_in_water_um2_per_um3": {"400 to 700 nm": 16, "700 to 1350 nm": 5.3}, "mean_interband_ε2_from_800_to_2500_nm": 36}, "ground_state": {"method": "r²SCAN", "program": "dft", "energy_above_hull_meV_per_atom": 64, "magnetic_order": "none"}, "notes_on_the_results": {"notes": ["The free electrons' plasma energy is 2.39 eV (3.4 along b, 1.7 nearly perpendicular to the bc plane and 1.6 at 6° from c). The plasmon is given for light polarised in the direction in which the crystal conducts best. That polarisation's ε₁ first rises through zero at 0.55 eV, but with an ε₂ of 43 that is too damped to count as a plasmon. The lowest zero that is sharp, or has little loss, is the plasmon at 14.53 eV.", "For light polarised in the direction in which the crystal conducts best, the ε₂ of the transitions between bands is already over 1 at 0.3 eV, the lowest energy that is looked at, so no onset is given. A clear window, in which it stays under 1 just above the plasmon, is looked for only where the plasmon lies under 5 eV.", "At 633 nm, by axis, ε is −0.25 + 13i along b, 2.2 + 20i at 65° from c and 2.6 + 20i at 20° from a. Depending on the polarisation, the reflectance runs from 47 to 52%, a contrast of 5 points.", "The absorption of a small sphere of it in water has no strong, clear peak between 0.5 and 5 eV, but rises to 44 μm² per μm³ by 5 eV. The sphere's plasmon needs ε₁ near −3.5 and a small ε₂.", "From 0.98 eV to 1.97 eV, ε₁ is negative for one polarisation and positive for another, and that is the widest of several such stretches. But to count as hyperbolic it has to be larger in size than ε₂ in both, and no such range is 0.05 eV wide. Within that stretch it comes nearest at 1.28 eV, where ε is −7.8 + 30i along b and 6.5 + 27i at 62° from a."]}, "run_times": {"this_property": ["r²SCAN single point with independent-particle optics (13 atoms, 375 k-points, 162 bands, k·p interpolation between the k-points): 74 s on 16 vCPUs (AMD EPYC)."]}}